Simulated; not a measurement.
{"formula": "Zr2IrZn", "space_group": "P2_1/m", "property": "Mössbauer parameters", "of": {"nucleus": "193Ir"}, "method": {"name": "r²SCAN", "program": "dft", "known_error": "These runs use's own PAW data, which differ from the ground state's."}, "notes": ["Spin–orbit coupling is left out, which can move the gradients at and beside Ir. In our tests it moved some heavy elements' by next to nothing, and Bi's in Bi₂Se₃ by over half."], "structure": {"cell": {"a": 5.613, "b": 4.338, "c": 6.743, "beta": 114.13}, "sites": [["Zr", "2e", 0.1712, 0.25, 0.4078], ["Zr", "2e", 0.7227, 0.25, 0.9207], ["Ir", "2e", 0.1447, 0.25, 0.7959], ["Zn", "2e", 0.6153, 0.25, 0.2982]], "relaxed_in": "r²SCAN", "starting_structure": "a calculated one from the Alexandria database"}, "values": {"sites": {"Ir": {"isomer_shift_mm_per_s": 2.15, "quadrupole_splitting_mm_per_s": 4.76, "Vzz_1e21_V_per_m2": 30.7, "asymmetry": 0.19, "Vzz_axis": "at 26° to its shortest bond (to Zr)"}}}, "ground_state": {"method": "r²SCAN", "program": "dft", "energy_above_hull_meV_per_atom": 0, "magnetic_order": "none"}, "notes_on_the_results": {"notes": ["The parameters are for atoms at rest. Velocities are for the γ ray of 73 keV. The splitting has the sign of eQVzz, for the ground level's tabulated quadrupole moment Q of +751 mb (Stone, IAEA, INDC(NDS)-0833, 2021).", "By Löwdin's projections in the DFT code, Ir's d orbitals hold 8.01 electrons, and dxy + dx²−y² − (dxz + dyz)/2 − dz² is −0.01, with z along the axis of Vzz. These counts move charge from anions to cations, so they compare only between sites with like neighbours, and to about 0.03 electron. A positive imbalance makes Vzz more positive, but uneven p orbitals, which aren't counted, often outweigh it.", "The isomer shift is against Ir metal, from the density at the nucleus by a straight line that is fitted to the measured shifts of 7 sites. So few sites make the known error itself unsure, and five of them are complex ions, which we calculated in salts of our own choice."]}, "run_times": {"this_property": ["r²SCAN single point with electric field gradients (8 atoms, 2,592 k-points): 44 s on 16 vCPUs (Intel Xeon).", "r²SCAN single point with electric field gradients on a coarser k-mesh as a check (8 atoms, 1,296 k-points): 63 s on 4 vCPUs (Intel Xeon).", "r²SCAN single point (8 atoms, 576 k-points): 15 s on 16 vCPUs (AMD EPYC).", "Together these used 20 vCPU-minutes."]}}